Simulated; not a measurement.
{"formula": "Cs2InPuBr6", "space_group": "P2_1/c", "property": "electric field gradients and quadrupole couplings", "method": {"name": "r²SCAN+U (U = 1 eV on Pu)", "program": "dft", "known_error": "In our tests on 74 crystals, none a known magnet or with a U, 83 quadrupole couplings lay typically 10% from the measured ones, but small ones can be far off, and in four salts with nearly degenerate d orbitals Fe's Mössbauer splittings were mostly 1.6 to 3 times too large."}, "notes": ["The gradients are for atoms at rest. Vzz is the tensor's principal value of largest size. A coupling is the size of eQVzz/h, for the isotope's tabulated quadrupole moment Q (Stone, IAEA, INDC(NDS)-0833, 2021). A site's number counts its element's sites in the structure's order.", "Spin–orbit coupling is left out, which can move the gradients at and beside In and Pu. In our tests it moved some heavy elements' by next to nothing, and Bi's in Bi₂Se₃ by over half.", "The gradients are those of the magnetic state, whose order, uneven filling of the orbitals or slight distortion can give a site a gradient or an asymmetry that the structure's symmetry forbids. Where it makes a site's atoms differ, the largest is given. An NQR line leaves out the hyperfine field of that order, which would split it.", "The remaining notes are on the crystal's structure and ground state.", "r²SCAN+U can choose the wrong magnetic order, or give one to a crystal that really has none."], "caution": "The crystal's structure or ground state is in some doubt; see the notes after the results.", "structure": {"cell": {"a": 8.06, "b": 8.698, "c": 14.261, "beta": 123.56}, "sites": [["Cs", "4e", 0.2249, 0.073, 0.7515], ["In", "2a", 0, 0, 0], ["Pu", "2d", 0.5, 0, 0.5], ["Br", "4e", 0.1642, 0.1802, 0.4606], ["Br", "4e", 0.284, 0.7167, 0.4602], ["Br", "4e", 0.3429, 0.0166, 0.2638]], "relaxed_in": "r²SCAN+U (U = 1 eV on Pu)", "starting_structure": "a calculated one from the Alexandria database"}, "values": {"sites": {"Cs": {"Vzz_1e21_V_per_m2": -2.05, "asymmetry": 0.68, "isotope": "133Cs", "quadrupole_coupling_size_MHz": 0.17, "highest_NQR_line_MHz": 0.035}, "In": {"Vzz_1e21_V_per_m2": 0.8, "asymmetry": 0.14, "isotope": "115In", "quadrupole_coupling_size_MHz": 14.9, "highest_NQR_line_MHz": 2.48}, "Pu": {"Vzz_1e21_V_per_m2": null}, "Br1": {"Vzz_1e21_V_per_m2": 7.77, "asymmetry": 0.14, "Vzz_axis": "at 16° to its shortest bond (to Pu)", "isotope": "79Br", "quadrupole_coupling_size_MHz": 58.0, "highest_NQR_line_MHz": 29.1}, "Br2": {"Vzz_1e21_V_per_m2": 10.7, "asymmetry": 0.16, "Vzz_axis": "towards a neighbouring Pu", "isotope": "79Br", "quadrupole_coupling_size_MHz": 80.0, "highest_NQR_line_MHz": 40.2}, "Br3": {"Vzz_1e21_V_per_m2": 10.7, "asymmetry": 0.25, "Vzz_axis": "towards a neighbouring Pu", "isotope": "79Br", "quadrupole_coupling_size_MHz": 79.6, "highest_NQR_line_MHz": 40.2}}}, "ground_state": {"method": "r²SCAN+U", "program": "dft", "energy_above_hull_meV_per_atom": 9, "magnetic_order": "antiferromagnetic", "kind_of_order_is_decided_in_this_method": false}, "notes_on_the_results": {"notes": ["In 10²¹ V/m², Vzz comes out as +5.88 (asymmetry 0.47) at Pu. That isn't given as a value, since the f shell may be partly filled, and this calculation can't be relied on for which of its orbitals are filled.", "By Löwdin's projections, Br1's p orbital along the axis of Vzz holds 1.74 electrons, and the two across it 1.82 each on average; Br2's p orbital along the axis of Vzz holds 1.72 electrons, and the two across it 1.83 each on average; Br3's p orbital along the axis of Vzz holds 1.71 electrons, and the two across it 1.83 each on average. These counts move charge from anions to cations, so they compare only between sites with like neighbours, and to about 0.03 electron. In our tests an imbalance of under 0.2 electron followed the gradient poorly.", "The remaining notes are on the crystal's structure and ground state.", "The ground state's moments on plutonium are the spins alone, without the orbital moments that spin–orbit coupling brings. The real moments on plutonium, and their order, may be quite different, or they may vanish.", "The magnetic order is undecided, since the lowest states are too close to rank with confidence. The spins lie 8.1 Å or more apart and hardly couple, so they would be paramagnetic at all but the lowest temperatures.", "The gap depends on the order: in r²SCAN+U and on the same k-points, another state, with a net moment of 5.0 μB per formula unit, has a gap that is 0.14 eV narrower.", "The electrons with a U may settle in several states, and this is the lowest that a search found in this cell."]}, "run_times": {"this_property": ["r²SCAN+U single point with electric field gradients (40 atoms, 32 k-points, spin-polarised): 85 s on 16 vCPUs (AMD EPYC).", "r²SCAN+U single point (40 atoms, 32 k-points, spin-polarised): 1.9 min on 16 vCPUs (AMD EPYC).", "Together these used 53 vCPU-minutes."]}}